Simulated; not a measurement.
{"formula": "K4ZnBi2", "space_group": "C222_1", "property": "band gap under pressure", "method": {"name": "r²SCAN+rVV10, from cells of slightly less and more volume with the shape and atoms relaxed, at 0 K", "program": "dft", "known_error": "In our tests of r²SCAN on nine mostly stiff crystals without moments, the gap's dE/d ln V was on average 1.0 eV from the measured one and its dE/dP 7 meV per GPa, though a soft crystal's error per GPa can be many times that."}, "notes": ["The remaining notes are on the crystal's structure and ground state.", "The ground state's two gaps alone don't show whether spin–orbit coupling has inverted the bands.", "Without spin–orbit coupling, the gap in r²SCAN+rVV10 of a compound of Pb, Bi or Po can be far wider than the real one, as it is in PbTe and Bi₂Te₃.", "With spin–orbit coupling a gap in r²SCAN+rVV10 is usually too narrow, unless the bands are inverted, so it needn't be nearer the real one than the gap without."], "caution": "Some of these results are doubtful; see the notes after them.", "values": {"gap_slope_with_pressure_meV_per_GPa": 137, "gap_slope_with_log_volume_eV": -1.88, "least_direct_gap_slope_with_log_volume_eV": -1.97, "hydrostatic_bulk_modulus_GPa": 13.7}, "structure": {"cell": {"a": 6.237, "b": 10.455, "c": 17.098}, "sites": [["K", "4a", 0.1148, 0, 0], ["K", "4b", 0, -0.0011, 0.25], ["K", "8c", 0.1035, 0.3352, 0.8954], ["Zn", "4b", 0, 0.3353, 0.25], ["Bi", "8c", 0.1127, 0.326, 0.107]], "relaxed_in": "r²SCAN+rVV10", "starting_structure": "a measured one from the Crystallography Open Database"}, "ground_state": {"method": "r²SCAN+rVV10", "program": "dft", "energy_above_hull_meV_per_atom": 0, "band_gap_eV": 0.89, "band_gap_with_spin_orbit_eV": 0.53, "magnetic_order": "none"}, "notes_on_the_results": {"notes": ["With 2% less and more volume (steps of 0.02 in ln V), and the shape and atoms relaxed, the pressure changes by +0.28 and −0.26 GPa, which is a bulk modulus of 13.7 GPa. Each 1% of volume changes a by 0.25%, b by 0.33% and c by 0.42%.", "The r²SCAN+rVV10 gap changes by +37 meV when squeezed and by −38 meV when stretched, so dE/d ln V is −1.88 eV and dE/dP is 137.4 meV per GPa.", "The least direct gap changes by +39 meV when squeezed and by −40 meV when stretched, so its dE/d ln V is −1.97 eV and its dE/dP is 144.4 meV per GPa.", "Its elastic constants didn't settle whether the structure is mechanically stable, and these results are for it with its symmetry kept.", "Spin–orbit coupling may invert the bands, and these values, which leave it out, could then be far off."]}, "run_times": {"this_property": ["r²SCAN+rVV10 relaxation in a fixed cell, 6 runs (14 atoms, 72 k-points): from 17 s (1 step) to 52 s (4 steps) on 16 vCPUs (AMD EPYC), summing to 3.5 min.", "r²SCAN+rVV10 single point with band energies, 3 runs (14 atoms, 42 k-points): from 20 s (bands at 38 k-points) to 22 s (bands at 30 k-points) on 16 vCPUs (AMD EPYC), summing to 62 s.", "Together these used 73 vCPU-minutes."]}}